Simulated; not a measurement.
{"property": "adsorption energy", "adsorbate": "CH2", "adsorbate_name": "methylene", "adsorbate_formula": "CH2", "surface": "bare Rh(111)", "series": ["Adsorption of CHx on bare Rh(111), changing the number of H", "Adsorption of CH2 on the close-packed faces of bare metals, changing the metal"], "definition": "The energy of the slab with one adsorbate, less those of the relaxed clean slab and the free adsorbate, so that a negative one means binding. It has no zero-point, thermal or spin–orbit term.", "method": "Plane-wave PAW DFT, with a dipole correction and Gaussian smearing of 0.2 eV, extrapolated to none. r²SCAN+rVV10 relaxed the slabs at a cutoff of 570 eV with a shifted 2×2 mesh, and their energies are single points with a Γ-centred 3×3 mesh. rev-vdW-DF2, vdW-DF2 and RPBE each relaxed the lowest structure and its references again, with no search of its own (so a looser form may be lower in it) and with the slab scaled to its own lattice, at 510 eV (570 for vdW-DF2). The free adsorbate is in a box, at Γ with 0.01 eV of smearing. The DFT code's cutoffs are the middle of a smooth edge, and its single points have its search for lower electronic states. The slab's runs have no spin, though r²SCAN+rVV10 would lower the clean one's free energy at this smearing by 0.10 eV by making it magnetic, which is probably an artefact.", "slab": "The slab was cut from the bulk crystal, with 4 atomic layers. The lowest 2 are held at the bulk's places. Its cell has 64 Rh, and one adsorbate on one side, which is 1.01 per nm².", "search": "The learned potential PET-MAD with D3 and another learned potential proposed poses from 208 starts and 24 further moves. DFT took a few steps in 10 trials, and went on to relax 5. The search was for the whole molecule, and didn't look for its reactions, whose products may lie much lower. Starts were put in contact, so a barrier may lie between the gas and a structure here.", "known_errors": "Against 21 measured energies of atoms, CH₃, CO and NO on late transition metals, most at a higher coverage than ours, r²SCAN+rVV10 failed our check. It missed them by 0.55 eV on average (23% of their mean), always binding too strongly, and changes between like cases by 0.14 eV (38%). The other methods' errors in the energies were 20% in rev-vdW-DF2, 8% in vdW-DF2 and 8% in RPBE. For CO and NO alone r²SCAN+rVV10's error was 51%, and it put CO on another site on 4 of 5 metals where it is measured on top. Against the RPA on its own structures, on Cu, Ru, Mo and TiN, r²SCAN+rVV10 bound molecules more strongly by 0.42 eV on average (44%, in 38 cases), and atoms and radicals by 0.45 eV (12%, in 17). rev-vdW-DF2 did so by 21% and 13%. In 70 random cases, two searches that were at least as thorough as this one differed by over 0.05 eV in five (by up to 1.2 eV, or about 50%), and in a sixth only one of them found a minimum with the molecule whole. So a lower structure is missed in a few per cent or more. In 25 cases, 1.3 to 2 times the area moved the energy by 0.02 eV on average (1%), and 0.19 at most. On ten metallic faces two more held layers moved CO's and O's energies by 0.06 eV on average (2%), and by 0.13 at most.", "adsorption_energy_eV": {"r²SCAN+rVV10": -4.32, "rev-vdW-DF2": -4.44, "vdW-DF2": -3.68, "RPBE": -3.81}, "agreement": "The 4 functionals agree on the sign. They span 0.76 eV, or 18% of r²SCAN+rVV10's value.", "lower_product_from_another_start": {"about": "So in r²SCAN+rVV10 the whole adsorbate is at best metastable. The barrier to this wasn't calculated and may be high, and other products may lie lower.", "binding": "It is split into CH (bonded to the surface's Rh) and H (bonded to the surface's Rh). Within the adsorbate 1 C–H bond opened.", "energy_from_the_same_zero_eV": {"r²SCAN+rVV10": -4.86, "rev-vdW-DF2": -4.96, "vdW-DF2": -3.96, "RPBE": -4.32}}, "in_r²SCAN+rVV10": {"geometry": {"about": "A bond here is a distance within 0.4 Å of the sum of two covalent radii, or 0.3 Å with H.", "binding": "Its C is bonded to 3 Rh of the surface; 1 of its H is bonded to 1 Rh of the surface.", "bonds_to_the_surface": {"adsorbate C (which had bonds to 2 H) to surface Rh": {"ang": [2.0, 2.01, 2.16], "bond_index_ICOBI": [0.68, 0.68, 0.28]}, "adsorbate H (which had bonds to 1 C) to surface Rh": {"ang": [1.78], "bond_index_ICOBI": [0.15]}}, "height_of_its_lowest_C_over_the_outermost_Rh_ang": 1.4, "its_most_changed_bonds_free_and_adsorbed_ang": {"C–H": [[1.078, 1.206], [1.078, 1.096]]}, "angles_free_and_adsorbed_deg": {"at its bonded C": [[134.1], [98.7]]}, "largest_move_in_the_slab_but_for_H_ang": {"Rh": 0.1}, "shortest_distance_to_its_periodic_images_ang": 9.35}, "parts_of_the_energy_eV": {"straining_the_slab": 0.16, "straining_the_adsorbate": 0.65, "joining_the_two_in_those_shapes": -5.13}, "rVV10's_term_within_the_whole_eV": -0.18, "bader_charges_e": {"net_on_the_adsorbate's_atoms": -0.29, "at_its_closest_bonds_before_and_after": {"adsorbate C (which had bonds to 2 H)": [-0.17, -0.38], "adsorbate H (which had bonds to 1 C)": [0.08, 0.0], "surface Rh": [-0.06, 0.08]}}, "dipole_of_the_free_adsorbate_debye": 0.57, "work_function_clean_and_covered_eV": [5.23, 4.97], "d_band_centre_of_the_clean_site_from_the_fermi_level_eV": {"Rh": -1.91}, "moments_muB": {"free_adsorbate": 2.0, "clean_slab": 0.0, "slab_with_the_adsorbate": 0.0, "of_which_on_the_adsorbate_by_hirshfeld": 0.0}, "vibrations": {"about": "Harmonic and unscaled. The slab is fixed. Modes against the surface are rough, and those under 100 cm⁻¹ aren't listed.", "free_per_cm": [3366, 3133, 1058], "adsorbed_per_cm": [3039, 1988, 1543, 705, 650, 541, 420, 365, 269], "change_of_zero_point_energy_on_adsorption_eV": 0.12}, "structure": {"about": "In Å, from the slab's nearest atom, with z along the outward normal.", "cell_ang": [[10.714, 0.0, 0.0], [-5.357, 9.279, 0.0], [0.0, 0.0, 23.0]], "adsorbate": ["C -1.47 -0.83 1.35", "H -0.46 -0.27 1.69", "H -1.88 -1.06 2.34"], "nearest_atoms_of_the_slab": ["Rh 0.00 0.00 0.00", "Rh -2.72 0.00 0.03", "Rh -1.36 -2.34 0.02", "Rh 1.34 -2.36 -0.07", "Rh -1.38 2.35 -0.07", "Rh -4.10 -2.35 -0.07", "Rh 2.66 -0.01 -0.07", "Rh 1.31 2.32 -0.07", "Rh -2.72 -1.56 -2.22", "Rh -1.39 0.74 -2.22"]}}, "as_the_other_functionals_relaxed_it": {"rev-vdW-DF2": {"lattice_longer_by_percent": 0.6, "bond_from_its_C_to_Rh_ang": 2.01}, "vdW-DF2": {"lattice_longer_by_percent": 4.3, "binding": "Its C is bonded to 2 Rh of the surface.", "bond_from_its_C_to_Rh_ang": 2.07}, "RPBE": {"lattice_longer_by_percent": 1.7, "bond_from_its_C_to_Rh_ang": 2.02}}, "orbital_levels_from_the_vacuum_eV": {"about": "An empty level within 1.2 eV of the vacuum is left out.", "r²SCAN+rVV10": {"free_adsorbate": {"highest_filled": -6.16, "lowest_empty": -2.29}}}, "runs_below": "They are those on the slab with its adsorbate, and any that ran out of memory. The references' had like inputs, and are left out with their warnings. The first steps were stopped after six on purpose, which the DFT code can call a failure.", "run_times": ["relaxations with a learned potential, and not DFT (67 atoms): 11 s on one shared H100.", "search for poses with the learned potential PET-MAD-S 1.6.0 and D3 (67 atoms): 389 s on 16 vCPUs (AMD EPYC).", "r²SCAN+rVV10 first steps from several poses in the DFT code, 3 runs (67 atoms): 312 to 1,216 s each on 8 vCPUs (AMD EPYC, Intel Xeon).", "r²SCAN+rVV10 relaxation, 3 runs (67 atoms): 173 to 200 s each on 8 vCPUs (AMD EPYC).", "r²SCAN+rVV10 forces at displaced structures, for vibrations, in the DFT code (67 atoms): 1,487 s on 8 vCPUs (Intel Xeon).", "r²SCAN+rVV10 single point, 3 runs (67 atoms): 495 to 1,083 s each on 8 vCPUs (AMD EPYC, Intel Xeon).", "rev-vdW-DF2 relaxation, 2 runs (67 atoms): 63 to 89 s each on 8 vCPUs (AMD EPYC).", "rev-vdW-DF2 single point, 2 runs (67 atoms): 105 to 117 s each on 8 vCPUs (AMD EPYC).", "vdW-DF2 relaxation, 2 runs (67 atoms): 111 to 309 s each on 8 vCPUs (AMD EPYC).", "vdW-DF2 single point, 2 runs (67 atoms): 103 to 126 s each on 8 vCPUs (AMD EPYC).", "RPBE relaxation, 2 runs (67 atoms): 54 to 60 s each on 8 vCPUs (AMD EPYC).", "RPBE single point, 2 runs (67 atoms): 85 to 107 s each on 8 vCPUs (AMD EPYC)."]}